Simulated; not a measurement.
{"film": "borosilicate glass with four B to 15 Si", "guest": "Ir", "method": "Plane-wave PAW DFT in our DFT code, at Γ, in fixed periodic cells with one added atom of the guest. Many starts were proposed by a learned potential, and r²SCAN found every structure here, with a cutoff of 330 eV, coarse grids and a held total spin. Energies are single points at those structures, with a free spin and the program's search for lower electronic states, in r²SCAN, r²SCAN+rVV10 and PBEsol at 570 eV, and in HSE06 and DD-PBE0 at 510 eV. (The cutoffs are smooth, and the program's warnings quote their upper ends, 10% higher.) Another method may prefer another site, spin or path than r²SCAN's. DD-PBE0 is PBE0 with 1/ε∞ of exact exchange, here 0.47. A full shell with a wide gap was tested for a magnetic state only in r²SCAN. There is no spin–orbit coupling, and no thermal or zero-point term. A cell's highest filled and lowest empty Kohn–Sham levels are given where they lie at the guest, shifted for its images, which can put them outside the gap.", "cells": "The film is modelled by 5 periodic cells, with no surface, which were chosen from 12 for a low energy and a wide gap. Each was built from chosen groups, with no dangling bond, by Wooten, Winer and Weaire's bond switching on our own rough springs, at a chosen 2.12 g/cm³, so its chemistry is assumed, and a deposited film has more defects. The learned potential PET-MAD-S 1.6 then relaxed each, with or without a brief anneal, and kept whichever of 40 or more local disturbances lowered it, and r²SCAN+rVV10 relaxed it to zero stress. This record uses 2 of them.", "check_against_measurements": "We found no measured energy of solution or charge level to check these against. Ten ions' bonds in silica, two silicate glasses and As₂Se₃ were a mean of 3.7% from those in X-ray absorption, and mostly too long, which missed our mark of 3%. The measured ions have compensating charges nearby, which these lack, and six are in a glass of another composition.", "known_errors": "Cells scatter by a median 0.14 eV, and in 10 trials another seed's first search moved the stablest energy by a mean of 0.15 eV (each about 6% of a typical one), and at worst by 0.65 eV. In cells four times as large, 9 energies at charge +1 moved by a mean of 0.02 eV (about 1%), 16 at +2 by 0.10 eV (2%), and 10 at higher charges by 0.25 eV (5%), and at worst by 0.53 eV. About a tenth of charged sites have a potential that is centred away from the guest, and can be further off. VASP's r²SCAN, at the same structures, differed from 21 energies of solution by a mean of 0.04 eV (1.5%). A search twice as hard found a site over 0.1 eV lower for 16 of 81 charges, and ended that much higher for 3. Real films have rarer and deeper sites, and other defects, than a few small cells do, and their density may differ.", "film_alone": {"atoms_in_a_cell": {"Si": 30, "B": 8, "O": 72}, "density_g_per_cm3": 2.11, "r²SCAN_permittivity_at_Γ_as_a_median_of_three_cells": {"static": 3.62, "optical": 2.11}, "gap_at_Γ_eV": {"r²SCAN": 6.36, "r²SCAN+rVV10": 6.22, "PBEsol": 5.68, "HSE06": 7.48, "DD-PBE0": 10.54}}, "definitions": "An energy of solution is that of moving one atom from its own crystal (fcc Ir, relaxed in each semilocal method on a dense mesh), or from the vacuum, to the lowest site found in a cell. Any electrons go to or from the middle of that method's gap. A real contact sets another Fermi level, and each eV higher adds the charge × 1 eV, so a negative energy needn't mean that the metal dissolves. A charge is the whole cell's, and needn't be the guest's oxidation state. Its images are corrected by Kumagai and Oba's scheme. Charges from −1 to +3 were tried. A learned potential relaxed over 100 starts in a cell, in its voids and its bonds, and at each charge r²SCAN relaxed the lowest few and some others. The guest replaces no atom, so a slow reaction with the film could end lower. A charge has values only if r²SCAN leaves no loose electron, hole or spin in the film in at least half of the cells, though the film's own bonds may take up or give a pair of electrons. A level under 0 or over the gap lies in a band. Two of the film's atoms count as bonded up to 0.33 Å over their covalent radii's sum, unless both are Si, Ge, B or P and they share two or more N, O or C neighbours. A bond is listed as broken or made only if their distance also changes by over 0.5 Å, and a metal's contacts with metals, Si or Ge aren't listed.", "stablest_charge_at_mid-gap": {"r²SCAN": "0", "r²SCAN+rVV10": "0", "PBEsol": "0", "HSE06": "0", "DD-PBE0": "0"}, "its_mean_energy_of_solution_eV": {"from_its_crystal": {"r²SCAN": 4.88, "r²SCAN+rVV10": 4.96, "PBEsol": 5.29}, "from_the_free_atom": {"r²SCAN": -2.22, "r²SCAN+rVV10": -2.62, "PBEsol": -3.08, "HSE06": -1.63, "DD-PBE0": -1.23}}, "references'_moments_μB": {"the_free_atom": 3.0}, "mean_charge_levels_over_the_valence_edge_eV": {"r²SCAN": {"+3/+2": -0.86, "+2/+1": 1.07, "+1/0": 2.16, "0/−1": 4.2}, "r²SCAN+rVV10": {"+3/+2": -0.85, "+2/+1": 1.11, "+1/0": 2.16, "0/−1": 4.19}, "PBEsol": {"+3/+2": -0.6, "+2/+1": 0.55, "+1/0": 2.09, "0/−1": 3.39}, "HSE06": {"+3/+2": -0.01, "+2/+1": 1.94, "+1/0": 3.24, "0/−1": 5.17}, "DD-PBE0": {"+3/+2": 1.55, "+2/+1": 4.06, "+1/0": 5.19, "0/−1": 7.52}}, "methods_agree_on": {"the_stablest_charge": true, "the_sign_from_its_crystal": true, "the_sign_from_the_free_atom": true}, "by_charge": {"−1": {"mean_from_its_crystal_eV": {"r²SCAN": 5.91, "r²SCAN+rVV10": 6.03, "PBEsol": 5.85}, "mean_from_the_free_atom_eV": {"r²SCAN": -1.2, "r²SCAN+rVV10": -1.54, "PBEsol": -2.53, "HSE06": -0.21, "DD-PBE0": 1.03}, "r²SCAN_lowest_sites": {"cell 1": {"from_its_crystal_eV": 5.96, "charge_correction_in_that_eV": 0.44, "film's_bonds_changed": {"broken": {"Si–O": 1}}, "neighbours_Å": "O 1.97, B 2.14, O 2.15, Si 2.24, O 2.54", "guest's_Bader_charge_e": -0.54, "cell's_moment_μB": 0, "highest_filled_level": {"over_the_film's_valence_edge_eV": 4.06, "share_on_the_guest": 0.81}, "atoms_within_3.6_Å_of_the_guest_xyz": "O 0.12 -0.66 1.86; B 1.15 0.39 -1.76; O -0.32 0.46 -2.08; Si 1.03 1.42 1.39; O -1.00 -1.94 -1.29; Si -1.14 -0.89 -2.54; Si 0.29 -2.24 1.98; O 1.83 1.62 -1.84; O 1.75 -0.65 -2.51; O 1.52 2.80 0.59; O 2.45 0.80 2.01; Si -1.83 -2.72 -0.11; O -0.99 -2.97 1.25; O 0.26 1.96 2.77; O 1.55 -2.96 1.25"}, "cell 2": {"from_its_crystal_eV": 5.86, "charge_correction_in_that_eV": 0.45, "film's_bonds_changed": {"broken": {"Si–O": 1}}, "neighbours_Å": "O 1.98, B 2.10, O 2.19, Si 2.21", "guest's_Bader_charge_e": -0.58, "cell's_moment_μB": 0, "highest_filled_level": {"over_the_film's_valence_edge_eV": 4.07, "share_on_the_guest": 0.71}, "atoms_within_3.6_Å_of_the_guest_xyz": "O -1.48 -0.94 0.91; B 2.05 -0.36 0.31; O 1.94 0.89 -0.53; Si -0.74 -0.99 -1.84; O 2.21 -0.09 1.71; Si -0.72 -2.08 1.75; O 0.07 1.16 2.59; Si 1.11 -0.10 2.87; O -1.69 0.04 -2.73; O 2.91 -1.36 -0.14; O 0.41 -1.39 -2.92; O 0.24 -1.47 2.94; O 0.21 -3.19 0.96; O -1.71 -2.33 -1.70; O -2.81 1.62 -0.92; Si 2.22 1.78 -1.84; O 0.84 2.23 -2.52"}}}, "0": {"mean_from_its_crystal_eV": {"r²SCAN": 4.88, "r²SCAN+rVV10": 4.96, "PBEsol": 5.29}, "mean_from_the_free_atom_eV": {"r²SCAN": -2.22, "r²SCAN+rVV10": -2.62, "PBEsol": -3.08, "HSE06": -1.63, "DD-PBE0": -1.23}, "r²SCAN_lowest_sites": {"cell 1": {"from_its_crystal_eV": 4.84, "film's_bonds_changed": {"broken": {"Si–O": 1}}, "neighbours_Å": "O 1.87, O 2.12, Si 2.24", "guest's_Bader_charge_e": -0.15, "cell's_moment_μB": 1.0, "guest's_Hirshfeld_moment_μB": 0.79, "highest_filled_level": {"over_the_film's_valence_edge_eV": 2.47, "share_on_the_guest": 0.87}, "lowest_empty_level": {"over_the_film's_valence_edge_eV": 4.16, "share_on_the_guest": 0.73}, "atoms_within_3.6_Å_of_the_guest_xyz": "O 0.35 -0.06 -1.84; O -0.34 -0.48 2.04; Si -0.41 2.13 0.55; B 0.66 0.99 -2.63; Si -0.23 -2.15 2.02; O -0.83 -2.78 0.65; O -0.53 2.12 2.20; Si -0.87 0.79 3.01; O -1.86 2.68 0.06; O 0.62 3.37 0.23; O 1.33 -2.41 2.11; O -1.96 -2.39 -1.74; O -0.32 1.85 -3.06"}, "cell 2": {"from_its_crystal_eV": 4.93, "film's_bonds_changed": {"broken": {"Si–O": 1}}, "neighbours_Å": "O 1.88, O 2.14, Si 2.19, O 2.39", "guest's_Bader_charge_e": -0.12, "cell's_moment_μB": 1.0, "guest's_Hirshfeld_moment_μB": 0.81, "highest_filled_level": {"over_the_film's_valence_edge_eV": 2.67, "share_on_the_guest": 0.85}, "lowest_empty_level": {"over_the_film's_valence_edge_eV": 4.24, "share_on_the_guest": 0.75}, "atoms_within_3.6_Å_of_the_guest_xyz": "O -0.98 -0.60 -1.48; O 1.30 0.61 1.58; Si -0.83 2.00 0.36; O 0.69 -2.28 -0.18; B 0.64 1.53 2.44; O -0.38 -1.92 2.32; O -0.32 2.34 1.93; O -0.14 3.12 -0.61; Si -1.87 0.15 -2.58; Si 0.35 -2.94 1.29; Si 2.94 0.31 1.49; O 3.32 0.49 -0.05; O -2.44 2.36 0.32; O 2.21 -1.47 -2.26; Si 1.92 -2.65 -1.21"}}}, "+1": {"mean_from_its_crystal_eV": {"r²SCAN": 5.9, "r²SCAN+rVV10": 5.91, "PBEsol": 6.05}, "mean_from_the_free_atom_eV": {"r²SCAN": -1.2, "r²SCAN+rVV10": -1.66, "PBEsol": -2.33, "HSE06": -1.13, "DD-PBE0": -1.15}, "r²SCAN_lowest_sites": {"cell 1": {"from_its_crystal_eV": 5.84, "charge_correction_in_that_eV": 0.39, "film's_bonds_changed": "none", "neighbours_Å": "O 2.07, B 2.08, O 2.10, O 2.10, O 2.16", "guest's_Bader_charge_e": 0.59, "cell's_moment_μB": 0, "highest_filled_level": {"over_the_film's_valence_edge_eV": 1.06, "share_on_the_guest": 0.85}, "lowest_empty_level": {"over_the_film's_valence_edge_eV": 3.58, "share_on_the_guest": 0.66}, "atoms_within_3.6_Å_of_the_guest_xyz": "O 0.47 1.76 -0.99; B 1.57 1.35 -0.11; O -0.57 -1.42 -1.44; O -0.38 -1.92 0.77; O 1.11 1.37 1.25; B -0.07 -2.38 -0.52; O 2.85 1.37 -0.55; O -1.60 0.43 -2.88; Si -1.53 -1.16 -2.80; Si -0.33 3.19 -1.31; Si -1.09 -2.66 2.09"}, "cell 2": {"from_its_crystal_eV": 5.96, "charge_correction_in_that_eV": 0.38, "film's_bonds_changed": "none", "neighbours_Å": "O 2.11, O 2.11, O 2.13, O 2.16, B 2.39", "guest's_Bader_charge_e": 0.62, "cell's_moment_μB": 0, "highest_filled_level": {"over_the_film's_valence_edge_eV": 1.24, "share_on_the_guest": 0.83}, "lowest_empty_level": {"over_the_film's_valence_edge_eV": 3.69, "share_on_the_guest": 0.67}, "atoms_within_3.6_Å_of_the_guest_xyz": "O -1.31 1.47 -0.76; O 1.26 -1.45 0.87; O 0.68 -1.37 -1.49; O -0.86 1.35 1.46; B -1.63 -1.69 0.45; B -1.77 1.78 0.51; Si 0.63 -2.50 -0.26; O -1.68 -1.60 1.83; O -0.90 -2.84 -0.01; O -2.78 -1.37 -0.26; O 1.62 0.36 2.68; B 1.53 -1.26 -2.61; Si 1.99 -1.18 2.33; Si -1.97 1.43 -2.32; B -1.08 1.45 2.90; O -2.26 -0.13 -2.56; O 2.17 -0.08 -2.72"}}}, "+2": {"mean_from_its_crystal_eV": {"r²SCAN": 8.01, "r²SCAN+rVV10": 7.92, "PBEsol": 8.33}, "mean_from_the_free_atom_eV": {"r²SCAN": 0.9, "r²SCAN+rVV10": 0.34, "PBEsol": -0.04, "HSE06": 0.67, "DD-PBE0": 0.07}, "r²SCAN_lowest_sites": {"cell 1": {"from_its_crystal_eV": 8.0, "charge_correction_in_that_eV": 1.64, "film's_bonds_changed": "none", "neighbours_Å": "O 2.08, O 2.08, O 2.09, O 2.12, O 2.50", "guest's_Bader_charge_e": 1.08, "cell's_moment_μB": 1.0, "guest's_Hirshfeld_moment_μB": 0.84, "highest_filled_level": {"over_the_film's_valence_edge_eV": -0.87, "share_on_the_guest": 0.74}, "lowest_empty_level": {"over_the_film's_valence_edge_eV": 0.94, "share_on_the_guest": 0.78}, "atoms_within_3.6_Å_of_the_guest_xyz": "O 1.56 -1.35 -0.20; O -1.55 1.35 0.36; O 0.44 1.77 -1.03; O -0.50 -1.73 1.13; O -0.66 -0.48 -2.36; Si 1.12 -2.15 1.20; Si -1.17 2.25 -1.00; Si -2.64 0.62 1.40; O -2.91 -0.88 0.84; B -1.87 0.20 -2.57; Si 1.78 2.65 -0.49; O -1.76 0.49 2.76; Si -2.13 -2.24 1.24; O -1.95 1.54 -2.21; O 1.85 -1.42 2.39; Si 2.63 -1.65 -1.47; O 1.36 3.02 1.01; O 3.02 1.68 -0.48; O 1.62 1.16 2.92; Si 0.58 -0.64 -3.45"}, "cell 2": {"from_its_crystal_eV": 8.01, "charge_correction_in_that_eV": 1.66, "film's_bonds_changed": "none", "neighbours_Å": "O 2.02, O 2.07, O 2.10, O 2.15", "guest's_Bader_charge_e": 1.08, "cell's_moment_μB": 1.0, "guest's_Hirshfeld_moment_μB": 0.86, "highest_filled_level": {"over_the_film's_valence_edge_eV": -0.97, "share_on_the_guest": 0.78}, "lowest_empty_level": {"over_the_film's_valence_edge_eV": 0.36, "share_on_the_guest": 0.79}, "atoms_within_3.6_Å_of_the_guest_xyz": "O -1.08 0.58 -1.61; O 1.37 0.24 1.53; O -1.36 1.49 0.60; O 0.93 -1.75 -0.85; Si -1.58 2.06 -0.93; Si 1.13 -2.97 0.34; Si 1.08 1.54 2.62; Si 2.73 -0.85 1.58; Si -0.66 0.39 -3.27; O 1.98 -2.27 1.52; O -0.48 1.52 2.98; Si 0.71 -2.22 -2.49; O -0.51 3.19 -1.21; O -0.05 -1.07 -3.29; Si -1.74 2.08 2.14; O -0.31 -3.38 0.88"}}}, "+3": {"mean_from_its_crystal_eV": {"r²SCAN": 12.04, "r²SCAN+rVV10": 11.88, "PBEsol": 11.78}, "mean_from_the_free_atom_eV": {"r²SCAN": 4.94, "r²SCAN+rVV10": 4.3, "PBEsol": 3.4, "HSE06": 4.43, "DD-PBE0": 3.79}, "r²SCAN_lowest_sites": {"cell 1": {"from_its_crystal_eV": 12.19, "charge_correction_in_that_eV": 3.68, "film's_bonds_changed": "none", "neighbours_Å": "O 2.06, O 2.07, O 2.09, O 2.09, O 2.11, O 2.12", "guest's_Bader_charge_e": 1.44, "cell's_moment_μB": 0, "lowest_empty_level": {"over_the_film's_valence_edge_eV": -0.08, "share_on_the_guest": 0.6}, "atoms_within_3.6_Å_of_the_guest_xyz": "O 0.68 -0.73 -1.80; O -0.70 1.09 1.63; O -1.63 -0.91 -0.93; O 1.68 0.82 0.94; O -0.15 -1.98 0.71; O -0.72 1.92 -0.52; B -1.40 1.95 0.72; Si -0.87 -0.71 -2.46; Si -1.84 -2.00 0.38; Si 0.84 1.41 2.27; B 0.79 -3.01 0.30; O 1.96 -2.52 -0.12; O -1.16 0.80 -2.88; O 3.03 0.29 -1.15; Si 2.95 1.45 -0.05; Si 2.33 -0.64 -2.25; O -2.67 -1.23 1.49; Si -1.45 2.18 -2.08"}, "cell 2": {"from_its_crystal_eV": 11.89, "charge_correction_in_that_eV": 3.69, "film's_bonds_changed": "none", "neighbours_Å": "O 2.09, O 2.10, O 2.12, O 2.12, O 2.12, O 2.12", "guest's_Bader_charge_e": 1.48, "cell's_moment_μB": 0, "lowest_empty_level": {"over_the_film's_valence_edge_eV": -0.16, "share_on_the_guest": 0.61}, "atoms_within_3.6_Å_of_the_guest_xyz": "O 0.22 -0.42 -2.03; O -1.96 -0.77 -0.05; O 0.20 0.70 1.99; O 2.04 0.40 0.42; O -0.14 1.81 -1.10; O -0.20 -2.05 0.54; B 2.40 -0.85 -0.18; B -1.55 -2.13 0.10; Si -0.34 1.08 -2.63; Si 1.88 1.07 1.98; B 1.57 -0.81 -2.47; O 2.53 -0.85 -1.53; O 2.32 -2.00 0.55; O -2.40 0.82 1.96; Si 1.15 -3.09 0.24; Si -1.15 1.26 2.87; Si -3.20 -0.22 1.04"}}}}, "run_times": ["the guest's starting places, by geometry alone, 2 runs: 20 to 23 s each on 4 vCPUs (Intel Xeon).", "relaxations with a learned potential, and not DFT, 20 runs (111 atoms): 3 to 31 s each on one shared H100.", "relaxations at each charge, in r²SCAN at the searches' cutoff, in our DFT code, 2 runs (111 atoms): 369 to 381 s each on one H100.", "single points in r²SCAN, then r²SCAN+rVV10, then PBEsol, with the search for lower states, in our DFT code, 12 runs (110 to 111 atoms): 58 to 232 s each on 8 vCPUs (AMD EPYC, AMD EPYC 9755).", "single points in HSE06, then DD-PBE0, with the search for lower states, in our DFT code, 2 runs (110 atoms): 16 to 19 s each on one H200.", "relaxations at each charge, in r²SCAN at the searches' cutoff, in our DFT code, 2 runs (111 atoms): 1,579 to 2,016 s each on 4 vCPUs (AMD EPYC 9755).", "single points in HSE06, then DD-PBE0, with the search for lower states, in our DFT code, 10 runs (111 atoms): 31 to 48 s each on one H100.", "relaxations of the film with the guest taken out, in r²SCAN at the searches' cutoff, in our DFT code, 2 runs (110 atoms): 519 to 618 s each on 4 vCPUs (AMD EPYC 9755).", "single points in r²SCAN, with the search for lower states, in our DFT code (110 atoms): 94 s on 8 vCPUs (AMD EPYC 9755).", "the free atom in r²SCAN, in our DFT code (1 atoms): 272 s on 8 vCPUs (AMD EPYC).", "the free atom in r²SCAN+rVV10, in our DFT code (1 atoms): 353 s on 8 vCPUs (AMD EPYC).", "the free atom in PBEsol, in our DFT code (1 atoms): 389 s on 8 vCPUs (AMD EPYC).", "the free atom in HSE06, in our DFT code (1 atoms): 138 s on 8 vCPUs (AMD EPYC).", "the free atom in DD-PBE0, in our DFT code (1 atoms): 139 s on 8 vCPUs (AMD EPYC).", "the guest's own crystal, relaxed in r²SCAN, in our DFT code (1 atoms): 13 s on 8 vCPUs (AMD EPYC).", "the guest's own crystal, relaxed in r²SCAN+rVV10, in our DFT code (1 atoms): 15 s on 8 vCPUs (AMD EPYC).", "the guest's own crystal, relaxed in PBEsol, in our DFT code (1 atoms): 10 s on 8 vCPUs (AMD EPYC)."]}